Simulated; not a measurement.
{"formula": "Sr3ScP3", "space_group": "Pnma", "property": "electric field gradients and quadrupole couplings", "method": {"name": "r²SCAN+rVV10", "program": "dft", "known_error": "In our tests on 74 crystals, 83 quadrupole couplings of various elements lay typically 10% from the measured ones, and within 25% four times in five, though small ones can be far off."}, "notes": ["The gradients are for atoms at rest. Vzz is the tensor's principal value of largest size. A coupling is the size of eQVzz/h, for the isotope's tabulated quadrupole moment Q (Stone, IAEA, INDC(NDS)-0833, 2021). A site's number counts its element's sites in the structure's order.", "The remaining notes are on the crystal's structure and ground state.", "The gap in r²SCAN+rVV10 is typically 20 to 30% too narrow, by our tests."], "caution": "Some of these results are doubtful; see the notes after them.", "structure": {"cell": {"a": 12.593, "b": 4.377, "c": 14.047}, "sites": [["Sr", "4c", 0.0743, 0.25, 0.0989], ["Sr", "4c", 0.2697, 0.25, 0.2921], ["Sr", "4c", 0.351, 0.25, 0], ["Sc", "4c", 0.049, 0.25, 0.7036], ["P", "4c", 0.0408, 0.25, 0.3552], ["P", "4c", 0.0969, 0.25, 0.8814], ["P", "4c", 0.2368, 0.25, 0.6314]], "relaxed_in": "r²SCAN+rVV10", "starting_structure": "a guess, made by putting other elements into another crystal's structure, and relaxing or resizing it with learned potentials"}, "values": {"sites": {"Sr1": {"Vzz_1e21_V_per_m2": 3.8, "asymmetry": 0.06, "isotope": "87Sr", "quadrupole_coupling_size_MHz": 28.0, "highest_NQR_line_MHz": 4.67}, "Sr2": {"Vzz_1e21_V_per_m2": 5.13, "asymmetry": 0.64, "isotope": "87Sr", "quadrupole_coupling_size_MHz": 37.8, "highest_NQR_line_MHz": 6.1}, "Sr3": {"Vzz_1e21_V_per_m2": 4.02, "asymmetry": 0.05, "isotope": "87Sr", "quadrupole_coupling_size_MHz": 29.6, "highest_NQR_line_MHz": 4.93}, "Sc": {"Vzz_1e21_V_per_m2": -0.97, "asymmetry": 0.87, "Vzz_axis": "towards a neighbouring P", "isotope": "45Sc", "quadrupole_coupling_size_MHz": 5.17, "highest_NQR_line_MHz": 1.02}, "P1": {"Vzz_1e21_V_per_m2": 1.94, "asymmetry": 0.69}, "P2": {"Vzz_1e21_V_per_m2": 1.69, "asymmetry": 0.95}, "P3": {"Vzz_1e21_V_per_m2": -1.34, "asymmetry": 0.85}}}, "ground_state": {"method": "r²SCAN+rVV10", "program": "dft", "energy_above_hull_meV_per_atom": 0, "magnetic_order": "none"}, "notes_on_the_results": {"notes": ["Where the asymmetry is near 1, Vzz's sign and axis say little."]}, "run_times": {"this_property": ["r²SCAN+rVV10 single point with electric field gradients (28 atoms, 48 k-points): 21 s on 16 vCPUs (AMD EPYC)."]}}